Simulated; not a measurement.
{"material": "amorphous Zr₈₃W₁₇ oxide", "nominal_atomic_percent": {"O": 68.45, "W": 5.36, "Zr": 26.18}, "how_its_cells_were_made": "The learned potential PET-MAD-S 1.6 cooled 6 melts of about 99 atoms (starting temperature 3300 to 4000 K) at 73 to 88 K/ps, with its pressure corrected to DFT's, to 45% of their starting temperature, and then to 300 K in a few ps. VASP, in r²SCAN+rVV10 without spin, then relaxed each glass's atoms and volume at 0 K. Springs kept the hot anions from pairing. So fast a quench leaves more disorder than a real glass has, and the composition may really crystallise or unmix.", "cell": "Number 3 of 6. One cell's values scatter about the glass's.", "atoms_in_the_cell": {"O": 67, "W": 5, "Zr": 26}, "structure": {"method": "A learned potential's quench, last relaxed in r²SCAN+rVV10 by our DFT code.", "cubic_cell_side_angstrom": 10.788, "positions_angstrom": {"O": [[1.09, 7.28, 3.18], [4.03, 8.04, 0.76], [6.26, 6.86, 6.08], [7.49, 10.24, 3.56], [5.89, 4.28, 1.09], [3.96, 3.64, 10.54], [0.03, 3.41, 1.0], [7.86, 1.89, 4.93], [0.01, 6.05, 8.88], [1.79, 9.15, 1.63], [0.6, 4.49, 3.36], [10.61, 6.4, 0.59], [0.82, 9.61, 10.19], [3.68, 4.47, 3.85], [9.24, 9.03, 0.51], [9.98, 3.73, 9.25], [0.23, 2.66, 6.84], [6.88, 7.5, 3.56], [3.72, 6.49, 6.59], [9.04, 4.59, 5.61], [6.89, 4.97, 4.2], [6.46, 1.63, 7.18], [3.84, 7.73, 4.13], [2.35, 5.15, 8.81], [3.25, 0.76, 5.91], [8.5, 4.05, 1.56], [7.4, 7.15, 1.14], [7.69, 2.46, 10.3], [5.73, 7.69, 9.19], [1.97, 5.31, 1.26], [7.54, 5.38, 9.97], [6.51, 9.41, 1.42], [10.49, 2.24, 4.35], [8.98, 6.9, 6.84], [5.24, 1.82, 3.8], [8.96, 0.98, 8.0], [1.35, 0.51, 7.76], [3.15, 8.69, 7.75], [1.27, 9.01, 5.42], [5.24, 3.95, 5.79], [2.96, 3.32, 6.86], [4.97, 4.39, 8.36], [5.08, 1.14, 0.82], [4.31, 9.96, 2.99], [9.93, 1.15, 10.5], [1.6, 0.35, 3.68], [10.1, 10.77, 5.57], [1.61, 0.97, 1.03], [8.03, 9.62, 6.73], [1.93, 2.74, 4.66], [3.04, 2.74, 2.02], [10.03, 9.79, 2.85], [9.32, 6.21, 2.89], [3.88, 1.74, 8.82], [5.37, 9.99, 7.36], [8.61, 7.58, 9.21], [0.98, 5.77, 6.18], [5.03, 6.1, 2.55], [1.69, 2.82, 9.56], [1.99, 7.44, 9.85], [10.08, 1.38, 2.15], [0.32, 8.32, 7.85], [3.36, 10.31, 10.02], [7.1, 10.33, 9.42], [7.76, 1.54, 1.96], [9.2, 8.1, 4.54], [7.54, 4.05, 7.81]], "W": [[0.29, 5.97, 2.35], [8.92, 2.44, 0.86], [3.37, 3.61, 8.54], [2.61, 8.85, 10.78], [7.36, 0.17, 7.74]], "Zr": [[2.3, 9.18, 3.76], [7.13, 5.46, 2.18], [1.11, 1.01, 5.66], [1.12, 2.32, 2.68], [7.2, 3.4, 5.91], [3.93, 2.66, 4.97], [8.08, 6.51, 5.12], [5.9, 0.51, 2.5], [9.08, 0.75, 3.93], [3.33, 1.63, 0.18], [3.85, 4.56, 1.73], [10.05, 8.82, 6.19], [1.87, 6.88, 7.55], [7.17, 8.44, 10.35], [10.76, 1.81, 8.68], [8.82, 5.5, 8.41], [4.76, 5.87, 4.84], [6.35, 3.91, 9.85], [0.76, 4.63, 10.24], [5.18, 8.17, 2.53], [10.47, 7.92, 9.82], [3.43, 10.74, 7.74], [10.77, 10.49, 1.08], [8.36, 8.66, 2.57], [0.21, 4.08, 5.43], [5.09, 7.96, 7.38]]}}, "density": {"method": "The volume that VASP's r²SCAN+rVV10 gave after the learned potential's quench.", "known_error": "It was 4% from the measured density (root mean square) in 45 oxide glasses and dense films.", "g_per_cm3": 5.77}, "thermal_conductivity": {"method": "Calculated by the harmonic theory of Allen and Feldman, in r²SCAN+rVV10 without spin, by our plane-wave PAW DFT code. That relaxed the cell's atoms again at its volume, to 0.003 eV/Å, and found its force constants by perturbation theory, at 500 eV and Γ. They were interpolated to 4×4×4 wavevectors, with the long-ranged forces of the Born charges. A mode's diffusivity sums its couplings to the others by the heat flux, and we gave that sum's delta function a Gaussian's standard deviation of 1.1 meV, which is four spacings of the lower half of the modes. The modes have Bose–Einstein statistics, and the structure is frozen at every temperature. Anharmonicity, the long free paths of sound waves, any electrons' heat and a film's interfaces are left out.", "known_error": "It usually reads low, and it failed its check on films. For about 55 bulk oxide glasses at room temperature, it gave a median 0.8 of the measured value, and 0.65 to 1.1 for eight in ten. About a quarter of those were measured as diffusivities, which we multiplied by our own heat capacities. For 19 oxide and nitride films the median was 0.8 too, but that range was 0.5 to 1.6, and it predicted the changes between one laboratory's films no better than assuming none. In–Zn and In–Ga–Zn oxides read 0.45 to 0.75, and no oxide of Hf or Zr could be checked. Other temperatures are nearly unchecked, and the cold values can be much lower still, as Si₃N₄'s was at 100 K.", "cautions": ["Some of these results are doubtful; see the notes after them."], "at_300_k_w_per_m_k": 0.945, "along_x_y_and_z_at_300_k_w_per_m_k": [0.926, 0.962, 0.948], "by_temperature_w_per_m_k": {"100 K": 0.46, "150 K": 0.646, "200 K": 0.78, "250 K": 0.876, "300 K": 0.945, "400 K": 1.03, "500 K": 1.08, "600 K": 1.11}, "notes_on_the_results": {"cautions": ["In this cell, some interpolated modes away from Γ are imaginary, and are left out.", "In this cell, halving or doubling the Gaussian changes the value at 100 K by 11%."]}}, "dielectric_response": {"method": "Perturbation theory in r²SCAN+rVV10 by our DFT code, on a shifted 2×2×2 mesh, with the ions' part from the harmonic modes at Γ. One soft mode can dominate that part in a cell.", "known_error": "These weren't themselves checked against measurements. In 356 oxide cells both constants were a median 2% above those of a method in VASP, whose static constant erred by about 25% against measured oxides. That one was 1.6 to 1.8 times too high for five of nine films with much La or Zr, and only 0.4 to 0.6 of the four highest measured constants, those of Nb₂O₅, SrTa₂O₆, LaLuO₃ and a bismuth borate.", "electronic_dielectric_constant": 4.65, "static_dielectric_constant": 22.9, "mean_born_charges_e": {"O": -2.51, "W": 5.97, "Zr": 5.31}}, "run_times": ["r²SCAN+rVV10 relaxation, perturbation theory with a field and Allen–Feldman sums in our DFT code (98 atoms): 470 s on 16 vCPUs (AMD EPYC)."]}